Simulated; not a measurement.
{"formula": "La2Pt4GaSb3", "space_group": "P-4m2", "property": "relaxed structure and formation energy", "method": {"name": "r²SCAN", "program": "our DFT code", "known_error": "On compounds other than oxides and halides in our tests, it missed measured formation enthalpies by 0.06 eV per atom and volumes by 1.6% on average. Its competing phases and elements may have used any of our builds. Put on one zero, their energies agreed within 0.13 meV per atom in nine of ten, but about one magnetic run in fifty ended in another state."}, "notes": ["A learned potential took the relaxation's first steps, and DFT finished it. No distortion of lower symmetry was looked for, except any that an order of spins or orbitals brings, so the crystal may be unstable against one.", "The values with spin–orbit coupling rest on a further run, with no atom moved. All the others leave it out. In our tests on six compounds, our DFT code and VASP differed by 0.01 eV per atom on average in the coupling's effect on the formation energy.", "The hull is built from a list of measured and predicted phases of these elements, in the same method. Most of those were relaxed by a learned potential and then loosely by DFT, which in a few left the potential's cell as it was.", "In our tests the cohesive energies of 22 transition metals missed by 0.4 eV per atom on average, and a compound carries its elements' errors in proportion.", "The states at the Fermi level are averaged over about 0.1 eV.", "A label such as Pt1 counts that element's sites, in the structure's order.", "Our list of phases has no other structure of this formula, so none was compared."], "values": {"formation_energy_eV_per_atom": -1.028, "energy_above_hull_meV_per_atom": 21, "cohesive_energy_eV_per_atom": 5.13, "band_gap_eV": 0.0, "states_at_fermi_level_per_eV_per_atom": 0.37, "unenhanced_sommerfeld_coefficient_mJ_per_K2_per_mol_of_atoms": 0.88, "density_g_per_cm3": 11.29, "volume_Å3_per_atom": 21.96, "magnetic_order": "none", "formation_energy_with_spin_orbit_eV_per_atom": -1.001, "band_gap_with_spin_orbit_eV": 0.0, "states_at_fermi_level_with_spin_orbit_per_eV_per_atom": 0.38, "dimensions_of_bonding": 3, "is_polar": false, "nearest_neighbours_Å": {"Pt–Ga": 2.6, "Pt–Sb": 2.6, "La–Sb": 3.45}, "neighbours": {"La": "6 Sb (4 at 3.45 and 2 at 3.51 Å), 8 Pt (4 at 3.46 and 4 at 3.52 Å) and 2 Ga at 3.51 Å [1 more Sb at 4.00 Å]", "Pt1 and Pt2": "4 Sb at 2.68 Å, 4 Pt at 3.23 Å and 4 La at 3.46 Å", "Pt3": "2 Ga at 2.60 Å, 3 Sb (2 at 2.60 and 1 at 2.61 Å) and 4 La at 3.52 Å", "Ga": "4 Pt at 2.60 Å, 4 Sb at 3.23 Å and 4 La at 3.51 Å", "Sb1": "4 Pt at 2.60 Å, 4 Ga at 3.23 Å and 4 La at 3.51 Å", "Sb2": "5 Pt (1 at 2.61 and 4 at 2.68 Å) and 4 La at 3.45 Å [1 more La at 4.00 Å]"}, "lowest_mixture_of_other_formulas": [{"formula": "LaPtSb", "space_group": "P6_3mc", "share_of_atoms": 0.54, "formation_energy_eV_per_atom": -1.339, "structure_is_by_analogy": true}, {"formula": "PtSb2", "space_group": "Pa-3", "share_of_atoms": 0.18, "formation_energy_eV_per_atom": -0.53, "structure_is_from": "the Materials Project"}, {"formula": "PtGa", "space_group": "P6_3/mmc", "share_of_atoms": 0.16, "formation_energy_eV_per_atom": -0.708, "structure_is_from": "Alexandria"}, {"formula": "LaPt4Ga", "space_group": "Cmmm", "share_of_atoms": 0.12, "formation_energy_eV_per_atom": -0.981, "structure_is_by_analogy": true}], "energy_above_that_mixture_meV_per_atom": 21}, "structure": {"cell": {"a": 4.568, "c": 10.523}, "sites": [["La", "2g", 0, 0.5, 0.2472], ["Pt", "1a", 0, 0, 0], ["Pt", "1b", 0.5, 0.5, 0], ["Pt", "2g", 0, 0.5, 0.619], ["Ga", "1c", 0.5, 0.5, 0.5], ["Sb", "1d", 0, 0, 0.5], ["Sb", "2g", 0, 0.5, 0.8671]], "relaxed_in": "r²SCAN", "before_relaxation": {"source": "a calculated one from the Alexandria database", "space_group": "P-4m2", "cell": {"a": 4.567, "c": 10.704}, "sites": [["La", "2g", 0, 0.5, 0.2451], ["Pt", "1a", 0, 0, 0], ["Pt", "1b", 0.5, 0.5, 0], ["Pt", "2g", 0, 0.5, 0.6216], ["Ga", "1c", 0.5, 0.5, 0.5], ["Sb", "1d", 0, 0, 0.5], ["Sb", "2g", 0, 0.5, 0.8658]]}}, "notes_on_the_results": {"notes": ["The formation energy is relative to double hcp La, fcc Pt, α-Ga and rhombohedral Sb.", "No lower state came from starting with parallel spins."]}, "run_times": {"relaxation_and_ground_state": ["The learned potential PET-MAD, first guess at the structure, which DFT may not use (10 atoms): 10 s on 4 vCPUs (AMD EPYC).", "Our DFT code, r²SCAN single point, 5 runs (10 atoms): from 13 s (144 k-points, light settings) to 27 s (384 k-points) on 4 vCPUs, summing to 1.7 min.", "Our DFT code, r²SCAN relaxation (10 atoms, 192 k-points, 5 steps): 9 s on 16 vCPUs (AMD EPYC).", "Our DFT code, r²SCAN single point with band energies (10 atoms, 196 k-points, bands at 121 k-points): 20 s on 16 vCPUs (AMD EPYC).", "Our DFT code, r²SCAN single point with density of states (10 atoms, 147 k-points, 1,176-point k-mesh for the density of states): 9 s on 16 vCPUs (AMD EPYC).", "Our DFT code, r²SCAN+SOC single point with density of states (10 atoms, 147 k-points, 1,176-point k-mesh for the density of states): 35 s on 16 vCPUs (AMD EPYC).", "Together these used 27 vCPU-minutes."]}}